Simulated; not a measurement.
{"formula": "CaAgSn2", "space_group": "I4/mmm", "property": "plasma frequency and Fermi velocity", "method": {"name": "r²SCAN", "program": "The DFT code and BoltzTraP2 26.3.1", "known_error": "In our tests on 28 metals, its plasma frequencies missed the measured ones by 13% in the median and were mostly too high, most of all in the magnets Fe and FeSn, at 1.7 and 2.6 times the measured."}, "notes": ["BoltzTraP2 interpolated the bands from 5061 irreducible k-points. The sums over the Fermi surface are at 300 K, without spin–orbit coupling. The plasma frequency is Drude's, unscreened. All electrons are taken to have one mean free path λ, which isn't calculated. Correlations that make electrons heavier are left out.", "The remaining notes are on the crystal's structure and ground state.", "r²SCAN puts grey tin, the reference for Sn, about 0.1 eV per atom too far below white tin, the metal (against the real difference in Mehl et al., arXiv:2010.07168). So a metal's formation energy can be about 0.1 eV too high for each Sn atom, as our fit to measured intermetallics also finds, with a wide scatter. That changes its energy above the hull only where elemental Sn is a competing phase."], "values": {"plasma_frequency_eV": 4.09, "rms_fermi_velocity_1e5_m_per_s": 7.51, "resistivity_times_mean_free_path_1e-16_ohm_m2": 23.5, "lowest_plasma_frequency_eV": 4.04, "highest_plasma_frequency_eV": 4.18, "resistivity_times_mean_free_path_along_best_axis_1e-16_ohm_m2": 21.5, "resistivity_times_mean_free_path_along_worst_axis_1e-16_ohm_m2": 24.7}, "structure": {"cell": {"a": 4.789, "c": 16.856}, "sites": [["Ca", "4e", 0, 0, 0.1298], ["Ag", "4d", 0, 0.5, 0.25], ["Sn", "4c", 0, 0.5, 0], ["Sn", "4e", 0, 0, 0.3523]], "relaxed_in": "r²SCAN", "starting_structure": "a calculated one from the Alexandria database"}, "ground_state": {"method": "r²SCAN", "program": "dft", "energy_above_hull_meV_per_atom": 77, "magnetic_order": "none"}, "notes_on_the_results": {"notes": ["The plasma frequency is 4.04 eV in the ab plane and 4.18 along c, with a root mean square of 4.09. On their own k-mesh, these sums have 0.27 states per eV and atom at the Fermi level.", "The resistivity times λ is 24.7 × 10⁻¹⁶ Ω m² in the ab plane and 21.5 along c, with a harmonic mean of 23.5."]}, "run_times": {"this_property": ["r²SCAN single point with band energies, 2 runs (8 atoms, 243 k-points): 13 s (bands at 108 k-points) and 16 s (bands at 46 k-points) on 4 vCPUs (AMD EPYC).", "r²SCAN single point with band energies, 11 runs (8 atoms, 243 k-points): from 10 s (bands at 320 k-points) to 34 s (bands at 1,687 k-points) on 16 vCPUs (AMD EPYC), summing to 3.7 min.", "BoltzTraP2, band interpolation and Boltzmann transport, 5 runs (8 atoms): from 8 s (4 bands, 46 irreducible k-points) to 39 s (5 bands, 1,826 irreducible k-points) on 4 vCPUs (AMD EPYC), summing to 84 s.", "BoltzTraP2, band interpolation and Boltzmann transport (8 atoms, 5 bands, 5,061 irreducible k-points): 5.0 min on 32 vCPUs (AMD EPYC).", "Together these used 3.8 vCPU-hours."]}}